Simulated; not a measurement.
{"formula": "Ni4SiB", "space_group": "Pnma", "property": "optical response and colour of a metal", "method": {"name": "r²SCAN", "program": "dft", "known_error": "In our tests on 21 metals, its reflectance near 633 nm missed the measured one by 4 percentage points in the median, but by 19 to 28 in copper, TiN and AuAl₂, and in an earlier test by 38 in VN."}, "notes": ["The spectrum is that of independent particles, without local fields or spin–orbit coupling. The free electrons' damping isn't calculated, but taken as 0.1 eV. The transitions between bands are smeared by 0.1 eV, and their lifetimes, which would smooth peaks and dips, are left out.", "A reflectance is a flat surface's at normal incidence, and the colour is that of its mirror reflection in daylight. They and ε are means over polarisations. The film is free-standing and has that mean ε, and the sunlight is AM1.5G. The sphere is far smaller than the wavelength, and a value for a range is a mean over photon energy.", "The lowest plasmon is taken as the first energy at which ε₁ rises through zero with an ε₂ under 2, or under 5 if that zero is sharp. The strongest peak of energy loss can lie far higher. Over 8 eV ε₁ often grazes zero, so the plasmon can be many eV wide, and another zero could have counted. Its energy hasn't been tested against measurement."], "values": {"unscreened_plasma_energy_of_free_electrons_eV": 3.96, "least_unscreened_plasma_energy_over_polarisations_eV": 3.22, "polarisation_of_plasmon_and_onset": "along b", "lowest_plasmon_eV": 16.82, "interband_onset_eV": null, "reflectance_percent": {"450 nm": 46, "550 nm": 50, "633 nm": 51, "650 nm": 51}, "permittivity_at_633_nm": {"ε1": 1.9, "ε2": 18}, "interband_ε2": {"0.5 eV": 48, "0.75 eV": 33, "1 eV": 24, "1.25 eV": 20, "1.5 eV": 21, "2 eV": 18, "3 eV": 12, "5 eV": 8.3}, "colour_CIELAB": {"L*": 76, "a*": -1, "b*": 4, "C*": 4}, "sunlight_absorbed_by_an_opaque_piece_percent": 45, "daylight_through_a_10_nm_film_percent": 26, "width_of_hyperbolic_range_eV": 0.0, "absorption_of_a_small_sphere_in_water_um2_per_um3": {"400 to 700 nm": 16, "700 to 1350 nm": 6.6}, "mean_interband_ε2_from_800_to_2500_nm": 27}, "structure": {"cell": {"a": 5.986, "b": 2.788, "c": 13.946}, "sites": [["Ni", "4c", 0.0031, 0.25, 0.0678], ["Ni", "4c", 0.358, 0.25, 0.9563], ["Ni", "4c", 0.3742, 0.25, 0.1492], ["Ni", "4c", 0.4462, 0.25, 0.7118], ["Si", "4c", 0.2444, 0.25, 0.3162], ["B", "4c", 0.2512, 0.25, 0.5564]], "relaxed_in": "r²SCAN", "starting_structure": "a calculated one from the Alexandria database"}, "ground_state": {"method": "r²SCAN", "program": "dft", "energy_above_hull_meV_per_atom": 24, "magnetic_order": "none"}, "notes_on_the_results": {"notes": ["The free electrons' plasma energy is 3.96 eV (3.2 along a, 5.1 along b and 3.3 along c). The plasmon is given for light polarised along b, where the crystal conducts best. That polarisation's ε₁ first rises through zero at 1.44 eV, but with an ε₂ of 14 that is too damped to count as a plasmon. The lowest zero that is sharp, or has little loss, is the plasmon at 16.82 eV.", "Up to 8 eV, the mean ε₂ of the transitions between bands has a local peak of 10 at 6.0 eV. For light polarised along b, the ε₂ of the transitions between bands is already over 1 at 0.3 eV, the lowest energy that is looked at, so no onset is given. A clear window, in which it stays under 1 just above the plasmon, is looked for only where the plasmon lies under 5 eV.", "At 633 nm, by axis, ε is −0.94 + 17i along a, 6.3 + 18i along b and 0.32 + 19i along c. Depending on the polarisation, it reflects 52% along a, 47% along b and 52% along c, a contrast of 5 points.", "The absorption of a small sphere of it in water has no strong, clear peak between 0.5 and 5 eV, but rises to 44 μm² per μm³ by 5 eV. The sphere's plasmon needs ε₁ near −3.5 and a small ε₂.", "From 5.94 eV to 6.96 eV, ε₁ is negative for one polarisation and positive for another, and that is the widest of several such stretches. But to count as hyperbolic it has to be larger in size than ε₂ in both, and no such range is 0.05 eV wide. Within that stretch it comes nearest at 6.09 eV, where ε is −1.6 + 9.8i along a, 1.6 + 10i along b and −0.51 + 10i along c."]}, "run_times": {"this_property": ["r²SCAN single point with independent-particle optics (24 atoms, 288 k-points, 144-point k-mesh for the optics, 321 bands, k·p interpolation between the k-points): 4.4 min on 4 vCPUs (AMD EPYC 9R45)."]}}